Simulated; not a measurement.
{"formula": "Ti3TaCo2", "space_group": "P4/mmm", "property": "relaxed structure and formation energy", "method": {"name": "r²SCAN", "program": "dft", "known_error": "On magnetic metals in our tests, it missed measured formation enthalpies by 0.08 eV per atom and volumes by 2% on average. Its competing phases and elements may have used any of our builds. Put on one zero, their energies agreed within 0.13 meV per atom in nine of ten, but about one magnetic run in fifty ended in another state."}, "notes": ["A learned potential took the relaxation's first steps, and DFT finished it. No distortion of lower symmetry was looked for, except any that an order of spins or orbitals brings, so the crystal may be unstable against one.", "The values with spin–orbit coupling rest on a further run, with no atom moved and the spins started along c. All the others leave it out.", "The hull is built from a list of measured and predicted phases of these elements, in the same method. Most of those were relaxed by a learned potential and then loosely by DFT, which in a few left the potential's cell as it was.", "In our tests the cohesive energies of 22 transition metals missed by 0.4 eV per atom on average, and a compound carries its elements' errors in proportion.", "The states at the Fermi level are averaged over about 0.1 eV.", "A label such as Ti1 counts that element's sites, in the structure's order.", "The formation energy is relative to ω-Ti (lower in r²SCAN than its usual form), bcc Ta and ferromagnetic fcc Co (lower in r²SCAN than its usual form).", "Our list of phases has no other structure of this formula, so none was compared.", "r²SCAN puts the magnetic metals Cr, Fe and Co too low in energy beside many of their compounds, so one that has been made can seem unstable, most of all where that element is among its competing phases. In our tests, the formation energies of CoSb, Co₂P, Zr₂Co, HfCo₂, FeGe, FeSi and Cr₃Si lay about 0.1 to 0.2 eV per atom above measured ones, but those of Pt's alloys with Cr or Fe (CrPt₃, FePt, FePt₃ and Fe₃Pt) lay about as far below.", "r²SCAN can give a metal moments that are too large, or that the real one lacks, and can choose the wrong order."], "caution": "Some of these results are doubtful; see the notes after them.", "values": {"formation_energy_eV_per_atom": -0.246, "energy_above_hull_meV_per_atom": 27, "cohesive_energy_eV_per_atom": 5.49, "band_gap_eV": 0.0, "states_at_fermi_level_per_eV_per_atom": 0.74, "unenhanced_sommerfeld_coefficient_mJ_per_K2_per_mol_of_atoms": 1.74, "density_g_per_cm3": 8.3, "volume_Å3_per_atom": 14.76, "magnetic_order": "ferromagnetic", "kind_of_order_is_decided_in_this_method": false, "net_moment_μB_per_formula_unit": 1.59, "formation_energy_with_spin_orbit_eV_per_atom": -0.25, "band_gap_with_spin_orbit_eV": 0.0, "states_at_fermi_level_with_spin_orbit_per_eV_per_atom": 0.7, "dimensions_of_bonding": 3, "is_polar": false, "nearest_neighbours_Å": {"Ti–Co": 2.59, "Ti–Ta": 2.88}, "neighbours": {"Ti1": "8 Co at 2.59 Å and 6 Ti (4 at 2.98 and 2 at 3.01 Å)", "Ti2": "4 Co at 2.59 Å, 4 Ta at 2.88 Å and 5 Ti (4 at 2.98 and 1 at 3.01 Å)", "Ta": "8 Ti at 2.88 Å and 4 Ta at 2.98 Å [cuboctahedron]", "Co": "8 Ti at 2.59 Å and 5 Co (4 at 2.98 and 1 at 3.01 Å)"}, "shortest_distances_of_other_pairs_Å": {"Ta–Co": 3.47}, "lowest_mixture_of_other_formulas": [{"formula": "TiCo", "space_group": "Pm-3m", "share_of_atoms": 0.667, "formation_energy_eV_per_atom": -0.408, "structure_is_from": "the Materials Project"}, {"formula": "Ta", "space_group": "P-42_1m", "share_of_atoms": 0.167, "formation_energy_eV_per_atom": -0.01, "lies_below_the_elements_reference": true, "structure_is_from": "the Materials Project"}, {"formula": "Ti", "share_of_atoms": 0.167}], "energy_above_that_mixture_meV_per_atom": 27}, "structure": {"cell": {"a": 2.984, "c": 9.944}, "sites": [["Ti", "1a", 0, 0, 0], ["Ti", "2g", 0, 0, 0.3023], ["Ta", "1d", 0.5, 0.5, 0.5], ["Co", "2h", 0.5, 0.5, 0.1513]], "relaxed_in": "r²SCAN", "before_relaxation": {"source": "a calculated one from the Alexandria database", "space_group": "P4/mmm", "cell": {"a": 3.008, "c": 9.688}, "sites": [["Ti", "1a", 0, 0, 0], ["Ti", "2g", 0, 0, 0.3025], ["Ta", "1d", 0.5, 0.5, 0.5], ["Co", "2h", 0.5, 0.5, 0.1473]]}}, "notes_on_the_results": {"notes": ["The magnetic order is undecided, since the lowest states are too close to rank with confidence."]}, "run_times": {"relaxation_and_ground_state": ["The learned potential PET-OMat, first guess at the structure, which DFT may not use (6 atoms): 7 s on 4 vCPUs (AMD EPYC).", "r²SCAN single point, 2 runs (6 atoms, spin-polarised): 13 s (128 k-points) and 29 s (392 k-points, light settings) on 4 vCPUs (AMD EPYC).", "r²SCAN relaxation, 2 runs (spin-polarised): 6 s (6 atoms, 486 k-points, 6 steps) and 36 s (12 atoms, 280 k-points, 7 steps) on 16 vCPUs (AMD EPYC).", "r²SCAN single point, 17 runs: from 7 s (6 atoms, 392 k-points, light settings) to 32 s (12 atoms, 200 k-points, spin-polarised, light settings) on 4 vCPUs (AMD EPYC), summing to 5.2 min.", "r²SCAN single point, 3 runs (spin-polarised): from 20 s (24 atoms, 108 k-points, light settings) to 23 s (12 atoms, 576 k-points) on 16 vCPUs (AMD EPYC), summing to 65 s.", "r²SCAN single point with band energies (6 atoms, 1,152 k-points, bands at 241 k-points, spin-polarised): 18 s on 16 vCPUs (AMD EPYC).", "r²SCAN single point with density of states (6 atoms, 200 k-points, 1,600-point k-mesh for the density of states, spin-polarised): 21 s on 4 vCPUs (AMD EPYC).", "r²SCAN+SOC single point with density of states (6 atoms, 200 k-points, 1,600-point k-mesh for the density of states): 19 s on 16 vCPUs (AMD EPYC).", "Together these used 64 vCPU-minutes."]}}